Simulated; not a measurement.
{"formula": "CuNiMnO4", "space_group": "Imma", "property": "altermagnetism and spin splitting", "method": {"name": "r²SCAN+U (U = 3 eV on Cu, 2.4 eV on Ni and 1.7 eV on Mn)", "program": "dft", "known_error": "Its classing of a given order agreed with a second analysis for all 137 antiferromagnets in our tests, so it is as sure as the calculated order and structure."}, "notes": ["These values belong to the calculated collinear order, which may well not be the real one, and another order would have others.", "The remaining notes are on the crystal's structure and ground state.", "A non-collinear magnetic order, of which none was calculated, may be lower.", "In our tests on ten oxides and oxychlorides of divalent Cu, the gap in r²SCAN with a U missed measured ones by 0.4 eV on average, and was from 1.0 too narrow to 0.4 too wide.", "r²SCAN+U can choose the wrong magnetic order, or give one to a crystal that really has none.", "Where Cu is beyond divalent, the gap and the moments can be false: r²SCAN with a U gave both to LaCuO₃, whose films are paramagnetic metals (Wang et al., arXiv:2504.07369, 2025)."], "caution": "The crystal's structure or ground state is in some doubt; see the notes after the results.", "values": {"is_altermagnet": false, "largest_spin_moment_within_a_sphere_μB": 2.66}, "structure": {"cell": {"a": 5.828, "b": 5.712, "c": 8.551}, "sites": [["Cu", "4e", 0, 0.25, 0.6435], ["Ni", "4c", 0.25, 0.25, 0.25], ["Mn", "4a", 0, 0, 0], ["O", "8h", 0, 0.0091, 0.2213], ["O", "8i", 0.2207, 0.25, 0.0069]], "relaxed_in": "r²SCAN+U (U = 3 eV on Cu, 2.4 eV on Ni and 1.7 eV on Mn)", "starting_structure": "a calculated one, made by putting other elements into a structure from the Materials Project or the Crystallography Open Database and relaxing it with the learned potential PET-OMat"}, "ground_state": {"method": "r²SCAN+U", "program": "dft", "energy_above_hull_meV_per_atom": 50, "magnetic_order": "antiferromagnetic", "kind_of_order_is_decided_in_this_method": false}, "notes_on_the_results": {"notes": ["In the calculated order, spins are parallel out to 2.86 Å, and opposed in all of the Ni–Ni pairs at 2.91 Å and in half of the Mn–Ni pairs at 2.95 Å. The real crystal's pattern can be another.", "It isn't an altermagnet, since a translation takes one spin's atoms to the other's, which makes the two spins' bands the same at every k-point. None of the orders that were searched is one.", "The remaining notes are on the crystal's structure and ground state.", "The magnetic order is undecided, since the lowest states are too close to rank with confidence.", "The gap depends on the order: in r²SCAN+U and on the same k-points, another state, with a net moment of 4.0 μB per formula unit, has a gap that is 0.69 eV narrower.", "In its magnetic order, a distortion shifts atoms by up to 0.04 Å, which is averaged out in the structure that is given."]}}